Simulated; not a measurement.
{"material": "amorphous B₀.₇La₀.₃O₁.₀₉N₀.₂₇ on GaN", "family": "amorphous insulators on GaN and silicon carbide", "design": {"channel": "GaN", "host": "B", "guest": "La", "share": 0.3, "nitrogen": 0.2}, "what": "one periodic stack of amorphous B₀.₇La₀.₃O₁.₀₉N₀.₂₇ and GaN(0001), with two interfaces", "formula": "Ga120La16B38H18N136O66", "method": "Quenched from the melt with the learned potential PET-MAD, and partly relaxed in r²SCAN with the channel's inner planes held. The barriers use this stack's line-up, HSE06 edges for the channel, and dielectric-dependent PBE0 edges for the vibrating glass. The channel is two mirrored halves, whose backs are capped with hydrogen and face each other across a gap.", "check_against_measurements": {"summary": "Barriers for holes were compared with 18 photoemission values from three groups, mostly of simple oxides on GaN. A change of insulator within one group's values was 0.63 eV off, against 1.03 eV for predicting no change, but among the metal oxides alone it was hardly better than predicting no change. Barriers for electrons failed the same check (1.6 eV off, no better than no change), and oxynitrides, the interface's own dipole and the other properties are unchecked.", "properties": {"barrier for holes": {"bar": "missed, with an error in a change of 0.63 eV, where 0.5 was allowed and predicting no change gives 1.03", "least_change_taken_as_resolved": "0.65 eV"}}, "failed": {"barrier for electrons": "an error in a change of 1.63 eV, against a bar of 0.50 and 1.60 for predicting no change"}}, "caveats": ["The hybrid's gaps of these glasses can miss those of real films by about 2 eV either way. Silica's is 9.9 eV against a measured 8.9 (Afanas'ev and Stesmans, 2000), and MgO's barriers on GaN are 2.3 eV for holes and 0.1 for electrons, against a measured 1.2 and 2.8 (Supardan and colleagues, 2019)."], "caution": "Some of these results are doubtful; see the notes after them.", "quench_ps": 13.8, "barriers_ev": {"electrons": 2.76, "holes": 0.444}, "r2scan_gap_at_one_k_point_ev": 1.851, "largest_force_left_ev_angstrom": 0.291, "structure_from_learned_potential": {"lattice_angstrom": [[9.567, 5.524, 0.0], [-9.567, 5.524, 0.0], [0.0, 0.0, 46.924]], "sites_fractional": [["Ga", 0.002, 0.4958, 0.6017], ["Ga", 0.1659, 0.8396, 0.5979], ["Ga", 0.9968, 0.0002, 0.5982], ["Ga", 0.1609, 0.3214, 0.5991], ["Ga", 0.3387, 0.6666, 0.595], ["Ga", 0.3323, 0.1694, 0.5899], ["Ga", 0.5074, 0.5076, 0.5999], ["Ga", 0.6729, 0.8561, 0.5964], ["Ga", 0.4899, 0.9909, 0.5984], ["Ga", 0.6653, 0.327, 0.5982], ["Ga", 0.8318, 0.6696, 0.5975], ["Ga", 0.8256, 0.1535, 0.5982], ["N", 0.1673, 0.6688, 0.5864], ["N", 0.3325, 0.0021, 0.5829], ["N", 0.1632, 0.1608, 0.5823], ["N", 0.3328, 0.494, 0.5857], ["N", 0.5005, 0.8357, 0.5826], ["N", 0.5015, 0.338, 0.5843], ["N", 0.6662, 0.6774, 0.5856], ["N", 0.8402, 0.0015, 0.5804], ["N", 0.659, 0.1601, 0.5848], ["N", 0.8335, 0.499, 0.5865], ["N", 0.9985, 0.8334, 0.5846], ["N", 0.9948, 0.3271, 0.5858], ["Ga", 0.1656, 0.6663, 0.5433], ["Ga", 0.3336, 0.9987, 0.5413], ["Ga", 0.1639, 0.1656, 0.5412], ["Ga", 0.3333, 0.4981, 0.5431], ["Ga", 0.501, 0.8343, 0.5415], ["Ga", 0.5022, 0.3359, 0.5418], ["Ga", 0.6666, 0.6686, 0.5431], ["Ga", 0.8344, 0.0003, 0.5407], ["Ga", 0.666, 0.1655, 0.5429], ["Ga", 0.8343, 0.4999, 0.5436], ["Ga", 0.9997, 0.8341, 0.5427], ["Ga", 0.9988, 0.3322, 0.5436], ["N", 0.0, 0.5, 0.529], ["N", 0.1667, 0.8333, 0.529], ["N", 0.0, 0.0, 0.529], ["N", 0.1667, 0.3333, 0.529], ["N", 0.3333, 0.6667, 0.529], ["N", 0.3333, 0.1667, 0.529], ["N", 0.5, 0.5, 0.529], ["N", 0.6667, 0.8333, 0.529], ["N", 0.5, 0.0, 0.529], ["N", 0.6667, 0.3333, 0.529], ["N", 0.8333, 0.6667, 0.529], ["N", 0.8333, 0.1667, 0.529], ["Ga", 0.0, 0.5, 0.4872], ["Ga", 0.1667, 0.8333, 0.4872], ["Ga", 0.0, 0.0, 0.4872], ["Ga", 0.1667, 0.3333, 0.4872], ["Ga", 0.3333, 0.6667, 0.4872], ["Ga", 0.3333, 0.1667, 0.4872], ["Ga", 0.5, 0.5, 0.4872], ["Ga", 0.6667, 0.8333, 0.4872], ["Ga", 0.5, 0.0, 0.4872], ["Ga", 0.6667, 0.3333, 0.4872], ["Ga", 0.8333, 0.6667, 0.4872], ["Ga", 0.8333, 0.1667, 0.4872], ["N", 0.1667, 0.6667, 0.4736], ["N", 0.3333, 1.0, 0.4736], ["N", 0.1667, 0.1667, 0.4736], ["N", 0.3333, 0.5, 0.4736], ["N", 0.5, 0.8333, 0.4736], ["N", 0.5, 0.3333, 0.4736], ["N", 0.6667, 0.6667, 0.4736], ["N", 0.8333, 1.0, 0.4736], ["N", 0.6667, 0.1667, 0.4736], ["N", 0.8333, 0.5, 0.4736], ["N", 0.0, 0.8333, 0.4736], ["N", 1.0, 0.3333, 0.4736], ["Ga", 0.1667, 0.6667, 0.4319], ["Ga", 0.3333, 1.0, 0.4319], ["Ga", 0.1667, 0.1667, 0.4319], ["Ga", 0.3333, 0.5, 0.4319], ["Ga", 0.5, 0.8333, 0.4319], ["Ga", 0.5, 0.3333, 0.4319], ["Ga", 0.6667, 0.6667, 0.4319], ["Ga", 0.8333, 1.0, 0.4319], ["Ga", 0.6667, 0.1667, 0.4319], ["Ga", 0.8333, 0.5, 0.4319], ["Ga", 0.0, 0.8333, 0.4319], ["Ga", 1.0, 0.3333, 0.4319], ["N", 0.0, 0.5, 0.4183], ["N", 0.1667, 0.8333, 0.4183], ["N", 0.0, 0.0, 0.4183], ["N", 0.1667, 0.3333, 0.4183], ["N", 0.3333, 0.6667, 0.4183], ["N", 0.3333, 0.1667, 0.4183], ["N", 0.5, 0.5, 0.4183], ["N", 0.6667, 0.8333, 0.4183], ["N", 0.5, 0.0, 0.4183], ["N", 0.6667, 0.3333, 0.4183], ["N", 0.8333, 0.6667, 0.4183], ["N", 0.8333, 0.1667, 0.4183], ["Ga", 0.0, 0.5, 0.3765], ["Ga", 0.1667, 0.8333, 0.3765], ["Ga", 0.0, 0.0, 0.3765], ["Ga", 0.1667, 0.3333, 0.3765], ["Ga", 0.3333, 0.6667, 0.3765], ["Ga", 0.3333, 0.1667, 0.3765], ["Ga", 0.5, 0.5, 0.3765], ["Ga", 0.6667, 0.8333, 0.3765], ["Ga", 0.5, 0.0, 0.3765], ["Ga", 0.6667, 0.3333, 0.3765], ["Ga", 0.8333, 0.6667, 0.3765], ["Ga", 0.8333, 0.1667, 0.3765], ["N", 0.1667, 0.6667, 0.3629], ["N", 0.3333, 1.0, 0.3629], ["N", 0.1667, 0.1667, 0.3629], ["N", 0.3333, 0.5, 0.3629], ["N", 0.5, 0.8333, 0.3629], ["N", 0.5, 0.3333, 0.3629], ["N", 0.6667, 0.6667, 0.3629], ["N", 0.8333, 1.0, 0.3629], ["N", 0.6667, 0.1667, 0.3629], ["N", 0.8333, 0.5, 0.3629], ["N", 0.0, 0.8333, 0.3629], ["N", 1.0, 0.3333, 0.3629], ["H", 0.3333, 1.0, 0.3412], ["H", 0.1667, 0.1667, 0.3412], ["H", 0.3333, 0.5, 0.3412], ["H", 0.5, 0.8333, 0.3412], ["H", 0.6667, 0.6667, 0.3412], ["H", 0.6667, 0.1667, 0.3412], ["H", 0.8333, 0.5, 0.3412], ["H", 0.0, 0.8333, 0.3412], ["H", 1.0, 0.3333, 0.3412], ["Ga", 0.0025, 0.4984, 0.0007], ["Ga", 0.1668, 0.8229, 0.9974], ["Ga", 0.9972, 0.9998, 0.0001], ["Ga", 0.1714, 0.3324, 0.002], ["Ga", 0.3313, 0.6569, 0.9995], ["Ga", 0.3307, 0.158, 0.9971], ["Ga", 0.5005, 0.4978, 0.0023], ["Ga", 0.663, 0.8234, 0.0006], ["Ga", 0.4952, 0.9996, 0.0019], ["Ga", 0.6704, 0.3336, 0.0006], ["Ga", 0.8281, 0.6587, 0.0018], ["Ga", 0.8284, 0.1583, 0.0019], ["N", 0.1692, 0.662, 0.0139], ["N", 0.3253, 0.9913, 0.0139], ["N", 0.1674, 0.1626, 0.0134], ["N", 0.335, 0.4981, 0.0158], ["N", 0.4973, 0.8298, 0.012], ["N", 0.4989, 0.328, 0.0124], ["N", 0.6654, 0.663, 0.0156], ["N", 0.8274, 0.9909, 0.0143], ["N", 0.6648, 0.1644, 0.0139], ["N", 0.8376, 0.4976, 0.0151], ["N", 0.0002, 0.8303, 0.0107], ["N", 0.999, 0.3281, 0.0129], ["Ga", 0.1675, 0.6668, 0.0553], ["Ga", 0.3313, 0.9988, 0.0551], ["Ga", 0.1676, 0.1661, 0.0551], ["Ga", 0.3337, 0.5005, 0.0564], ["Ga", 0.4994, 0.8324, 0.0549], ["Ga", 0.4993, 0.3319, 0.0548], ["Ga", 0.6665, 0.6665, 0.0564], ["Ga", 0.8326, 0.9983, 0.0558], ["Ga", 0.6664, 0.1668, 0.0557], ["Ga", 0.8341, 0.4996, 0.056], ["Ga", 0.001, 0.8332, 0.0544], ["Ga", 0.0003, 0.3333, 0.0553], ["N", 0.0, 0.5, 0.069], ["N", 0.1667, 0.8333, 0.069], ["N", 0.0, 0.0, 0.069], ["N", 0.1667, 0.3333, 0.069], ["N", 0.3333, 0.6667, 0.069], ["N", 0.3333, 0.1667, 0.069], ["N", 0.5, 0.5, 0.069], ["N", 0.6667, 0.8333, 0.069], ["N", 0.5, 0.0, 0.069], ["N", 0.6667, 0.3333, 0.069], ["N", 0.8333, 0.6667, 0.069], ["N", 0.8333, 0.1667, 0.069], ["Ga", 0.0, 0.5, 0.1107], ["Ga", 0.1667, 0.8333, 0.1107], ["Ga", 0.0, 0.0, 0.1107], ["Ga", 0.1667, 0.3333, 0.1107], ["Ga", 0.3333, 0.6667, 0.1107], ["Ga", 0.3333, 0.1667, 0.1107], ["Ga", 0.5, 0.5, 0.1107], ["Ga", 0.6667, 0.8333, 0.1107], ["Ga", 0.5, 0.0, 0.1107], ["Ga", 0.6667, 0.3333, 0.1107], ["Ga", 0.8333, 0.6667, 0.1107], ["Ga", 0.8333, 0.1667, 0.1107], ["N", 0.1667, 0.6667, 0.1243], ["N", 0.3333, 1.0, 0.1243], ["N", 0.1667, 0.1667, 0.1243], ["N", 0.3333, 0.5, 0.1243], ["N", 0.5, 0.8333, 0.1243], ["N", 0.5, 0.3333, 0.1243], ["N", 0.6667, 0.6667, 0.1243], ["N", 0.8333, 1.0, 0.1243], ["N", 0.6667, 0.1667, 0.1243], ["N", 0.8333, 0.5, 0.1243], ["N", 0.0, 0.8333, 0.1243], ["N", 1.0, 0.3333, 0.1243], ["Ga", 0.1667, 0.6667, 0.166], ["Ga", 0.3333, 1.0, 0.166], ["Ga", 0.1667, 0.1667, 0.166], ["Ga", 0.3333, 0.5, 0.166], ["Ga", 0.5, 0.8333, 0.166], ["Ga", 0.5, 0.3333, 0.166], ["Ga", 0.6667, 0.6667, 0.166], ["Ga", 0.8333, 1.0, 0.166], ["Ga", 0.6667, 0.1667, 0.166], ["Ga", 0.8333, 0.5, 0.166], ["Ga", 0.0, 0.8333, 0.166], ["Ga", 1.0, 0.3333, 0.166], ["N", 0.0, 0.5, 0.1797], ["N", 0.1667, 0.8333, 0.1797], ["N", 0.0, 0.0, 0.1797], ["N", 0.1667, 0.3333, 0.1797], ["N", 0.3333, 0.6667, 0.1797], ["N", 0.3333, 0.1667, 0.1797], ["N", 0.5, 0.5, 0.1797], ["N", 0.6667, 0.8333, 0.1797], ["N", 0.5, 0.0, 0.1797], ["N", 0.6667, 0.3333, 0.1797], ["N", 0.8333, 0.6667, 0.1797], ["N", 0.8333, 0.1667, 0.1797], ["Ga", 0.0, 0.5, 0.2214], ["Ga", 0.1667, 0.8333, 0.2214], ["Ga", 0.0, 0.0, 0.2214], ["Ga", 0.1667, 0.3333, 0.2214], ["Ga", 0.3333, 0.6667, 0.2214], ["Ga", 0.3333, 0.1667, 0.2214], ["Ga", 0.5, 0.5, 0.2214], ["Ga", 0.6667, 0.8333, 0.2214], ["Ga", 0.5, 0.0, 0.2214], ["Ga", 0.6667, 0.3333, 0.2214], ["Ga", 0.8333, 0.6667, 0.2214], ["Ga", 0.8333, 0.1667, 0.2214], ["N", 0.1667, 0.6667, 0.235], ["N", 0.3333, 1.0, 0.235], ["N", 0.1667, 0.1667, 0.235], ["N", 0.3333, 0.5, 0.235], ["N", 0.5, 0.8333, 0.235], ["N", 0.5, 0.3333, 0.235], ["N", 0.6667, 0.6667, 0.235], ["N", 0.8333, 1.0, 0.235], ["N", 0.6667, 0.1667, 0.235], ["N", 0.8333, 0.5, 0.235], ["N", 0.0, 0.8333, 0.235], ["N", 1.0, 0.3333, 0.235], ["H", 0.3333, 1.0, 0.2568], ["H", 0.1667, 0.1667, 0.2568], ["H", 0.3333, 0.5, 0.2568], ["H", 0.5, 0.8333, 0.2568], ["H", 0.6667, 0.6667, 0.2568], ["H", 0.6667, 0.1667, 0.2568], ["H", 0.8333, 0.5, 0.2568], ["H", 0.0, 0.8333, 0.2568], ["H", 1.0, 0.3333, 0.2568], ["N", 0.9257, 0.1834, 0.8341], ["B", 0.6549, 0.2796, 0.7307], ["N", 0.1802, 0.2846, 0.637], ["B", 0.5492, 0.0251, 0.8692], ["O", 0.8089, 0.7819, 0.8482], ["O", 0.7561, 0.8762, 0.6646], ["N", 0.7376, 0.0287, 0.6301], ["B", 0.8998, 0.1881, 0.7034], ["B", 0.8689, 0.2167, 0.8095], ["B", 0.6679, 0.2716, 0.8644], ["O", 0.1057, 0.4168, 0.7634], ["La", 0.1842, 0.1906, 0.9261], ["O", 0.4064, 0.2622, 0.7723], ["B", 0.8332, 0.1289, 0.7559], ["O", 0.9383, 0.1007, 0.6956], ["B", 0.3957, 0.0574, 0.9484], ["B", 0.0072, 0.7646, 0.769], ["La", 0.5393, 0.7322, 0.8584], ["La", 0.48, 0.9576, 0.7442], ["N", 0.0527, 0.8111, 0.8362], ["O", 0.346, 0.6942, 0.8344], ["B", 0.2919, 0.9331, 0.6506], ["N", 0.4624, 0.4831, 0.877], ["O", 0.2998, 0.9452, 0.6807], ["B", 0.2032, 0.629, 0.8374], ["B", 0.4167, 0.4191, 0.8494], ["La", 0.9121, 0.5002, 0.6813], ["O", 0.3632, 0.4402, 0.7025], ["La", 0.3092, 0.2041, 0.7214], ["O", 0.8214, 0.1362, 0.9625], ["B", 0.1114, 0.1511, 0.6504], ["N", 0.6283, 0.3026, 0.6394], ["O", 0.3364, 0.6933, 0.8946], ["O", 0.6351, 0.4559, 0.7772], ["B", 0.9265, 0.7792, 0.852], ["O", 0.7185, 0.3637, 0.9621], ["La", 0.4798, 0.8379, 0.9303], ["O", 0.3928, 0.0117, 0.9193], ["O", 0.4783, 0.0115, 0.9626], ["O", 0.1151, 0.6227, 0.9164], ["O", 0.1689, 0.1224, 0.6739], ["La", 0.975, 0.8908, 0.6803], ["B", 0.218, 0.7912, 0.6896], ["B", 0.4511, 0.5242, 0.9051], ["La", 0.707, 0.611, 0.7345], ["O", 0.0495, 0.7011, 0.7898], ["B", 0.0729, 0.3015, 0.7482], ["B", 0.8257, 0.9888, 0.6446], ["N", 0.3268, 0.1263, 0.9576], ["B", 0.109, 0.8383, 0.8068], ["N", 0.8711, 0.1479, 0.7838], ["O", 0.4463, 0.5037, 0.8264], ["O", 0.9902, 0.3388, 0.8789], ["O", 0.6353, 0.1417, 0.8526], ["O", 0.731, 0.0068, 0.7432], ["B", 0.4977, 0.4006, 0.7682], ["O", 0.0731, 0.7387, 0.6877], ["O", 0.9512, 0.7138, 0.8763], ["O", 0.1768, 0.9068, 0.6358], ["O", 0.8321, 0.6891, 0.6372], ["O", 0.3306, 0.6204, 0.9593], ["B", 0.2359, 0.6236, 0.7188], ["B", 0.1105, 0.6438, 0.9461], ["B", 0.5821, 0.6534, 0.9474], ["O", 0.6398, 0.7831, 0.9608], ["La", 0.2339, 0.4751, 0.6648], ["O", 0.4741, 0.7878, 0.7773], ["O", 0.2843, 0.0069, 0.7506], ["O", 0.6556, 0.2139, 0.7553], ["O", 0.8164, 0.3075, 0.8089], ["O", 0.7428, 0.5987, 0.6817], ["O", 0.5492, 0.0107, 0.7941], ["O", 0.2651, 0.7621, 0.7175], ["O", 0.1737, 0.7728, 0.9584], ["O", 0.3531, 0.2732, 0.8454], ["B", 0.2133, 0.9664, 0.7753], ["O", 0.5458, 0.2033, 0.7113], ["O", 0.147, 0.1661, 0.8753], ["B", 0.6874, 0.873, 0.691], ["O", 0.5904, 0.9473, 0.8834], ["O", 0.3388, 0.152, 0.8897], ["N", 0.5733, 0.5104, 0.6406], ["O", 0.6957, 0.296, 0.8925], ["O", 0.0241, 0.4861, 0.6404], ["B", 0.064, 0.7247, 0.8589], ["La", 0.9215, 0.4597, 0.773], ["B", 0.5883, 0.3959, 0.6425], ["O", 0.3379, 0.6043, 0.7323], ["B", 0.7478, 0.8853, 0.7415], ["N", 0.4565, 0.4857, 0.7513], ["O", 0.3308, 0.4555, 0.9218], ["O", 0.6351, 0.8714, 0.8169], ["La", 0.7092, 0.5292, 0.8865], ["N", 0.7339, 0.8239, 0.7142], ["O", 0.9392, 0.6911, 0.7461], ["B", 0.7697, 0.4985, 0.9515], ["O", 0.0256, 0.5194, 0.9607], ["O", 0.6601, 0.3679, 0.8476], ["La", 0.5581, 0.2221, 0.8046], ["La", 0.6111, 0.1052, 0.6689], ["O", 0.2584, 0.9355, 0.8008], ["O", 0.5898, 0.9132, 0.6926], ["B", 0.9624, 0.2614, 0.8575], ["N", 0.0601, 0.9055, 0.7808], ["B", 0.9133, 0.1026, 0.9494], ["B", 0.7173, 0.6083, 0.6539], ["La", 0.8826, 0.9603, 0.8079], ["O", 0.1222, 0.517, 0.7063], ["O", 0.8379, 0.2497, 0.689], ["O", 0.2717, 0.7235, 0.6685], ["La", 0.8829, 0.3336, 0.9237], ["O", 0.9851, 0.0434, 0.9619], ["O", 0.4116, 0.0009, 0.8699], ["O", 0.767, 0.6057, 0.9651], ["O", 0.3942, 0.6858, 0.6338], ["O", 0.7613, 0.415, 0.7256], ["B", 0.5524, 0.8897, 0.7974], ["N", 0.5754, 0.6442, 0.9169], ["O", 0.1459, 0.2411, 0.7421], ["La", 0.3237, 0.5553, 0.7911], ["O", 0.7757, 0.8342, 0.765], ["N", 0.4091, 0.923, 0.6369], ["O", 0.9511, 0.152, 0.9226], ["B", 0.3316, 0.4916, 0.9522], ["O", 0.9249, 0.2346, 0.7353], ["O", 0.2209, 0.3642, 0.9638], ["N", 0.144, 0.6608, 0.8637], ["O", 0.1248, 0.538, 0.817], ["O", 0.8245, 0.5206, 0.9248], ["B", 0.2723, 0.1929, 0.8682], ["B", 0.3793, 0.0553, 0.8928], ["B", 0.3831, 0.5044, 0.7284], ["O", 0.4855, 0.5275, 0.9627], ["B", 0.2016, 0.6592, 0.8922], ["B", 0.3669, 0.7817, 0.6468], ["N", 0.9738, 0.0272, 0.6383]]}, "structure_after_r2scan": {"lattice_angstrom": [[9.567, 5.524, 0.0], [-9.567, 5.524, 0.0], [0.0, 0.0, 46.924]], "sites_fractional": [["Ga", 0.0052, 0.4968, 0.6016], ["Ga", 0.1687, 0.8421, 0.5983], ["Ga", 0.9989, 0.0013, 0.5994], ["Ga", 0.1628, 0.3213, 0.6003], ["Ga", 0.3416, 0.6686, 0.5954], ["Ga", 0.3341, 0.1705, 0.591], ["Ga", 0.51, 0.5088, 0.6], ["Ga", 0.6743, 0.858, 0.5976], ["Ga", 0.4919, 0.9919, 0.5987], ["Ga", 0.6671, 0.3276, 0.5982], ["Ga", 0.8342, 0.6705, 0.5977], ["Ga", 0.828, 0.1531, 0.5988], ["N", 0.1704, 0.671, 0.5863], ["N", 0.3352, 0.004, 0.5828], ["N", 0.1648, 0.1614, 0.5828], ["N", 0.3345, 0.4951, 0.586], ["N", 0.5029, 0.8371, 0.5825], ["N", 0.5036, 0.3392, 0.5842], ["N", 0.6686, 0.6787, 0.5856], ["N", 0.8425, 0.0015, 0.5808], ["N", 0.6618, 0.1606, 0.5849], ["N", 0.8356, 0.4996, 0.5862], ["N", 0.0009, 0.8349, 0.5847], ["N", 0.9972, 0.3271, 0.5859], ["Ga", 0.166, 0.6669, 0.5436], ["Ga", 0.3339, 0.9992, 0.5416], ["Ga", 0.164, 0.1655, 0.5418], ["Ga", 0.3333, 0.498, 0.5435], ["Ga", 0.5015, 0.8346, 0.5418], ["Ga", 0.502, 0.3358, 0.5421], ["Ga", 0.667, 0.6693, 0.5434], ["Ga", 0.8346, 0.0002, 0.5412], ["Ga", 0.6662, 0.1654, 0.5432], ["Ga", 0.8346, 0.5, 0.5437], ["Ga", 1.0, 0.8346, 0.5431], ["Ga", 0.999, 0.3319, 0.544], ["N", 0.0, 0.5, 0.529], ["N", 0.1667, 0.8333, 0.529], ["N", 0.0, 0.0, 0.529], ["N", 0.1667, 0.3333, 0.529], ["N", 0.3333, 0.6667, 0.529], ["N", 0.3333, 0.1667, 0.529], ["N", 0.5, 0.5, 0.529], ["N", 0.6667, 0.8333, 0.529], ["N", 0.5, 0.0, 0.529], ["N", 0.6667, 0.3333, 0.529], ["N", 0.8333, 0.6667, 0.529], ["N", 0.8333, 0.1667, 0.529], ["Ga", 0.0, 0.5, 0.4872], ["Ga", 0.1667, 0.8333, 0.4872], ["Ga", 0.0, 0.0, 0.4872], ["Ga", 0.1667, 0.3333, 0.4872], ["Ga", 0.3333, 0.6667, 0.4872], ["Ga", 0.3333, 0.1667, 0.4872], ["Ga", 0.5, 0.5, 0.4872], ["Ga", 0.6667, 0.8333, 0.4872], ["Ga", 0.5, 0.0, 0.4872], ["Ga", 0.6667, 0.3333, 0.4872], ["Ga", 0.8333, 0.6667, 0.4872], ["Ga", 0.8333, 0.1667, 0.4872], ["N", 0.1667, 0.6667, 0.4736], ["N", 0.3333, 1.0, 0.4736], ["N", 0.1667, 0.1667, 0.4736], ["N", 0.3333, 0.5, 0.4736], ["N", 0.5, 0.8333, 0.4736], ["N", 0.5, 0.3333, 0.4736], ["N", 0.6667, 0.6667, 0.4736], ["N", 0.8333, 1.0, 0.4736], ["N", 0.6667, 0.1667, 0.4736], ["N", 0.8333, 0.5, 0.4736], ["N", 0.0, 0.8333, 0.4736], ["N", 1.0, 0.3333, 0.4736], ["Ga", 0.1667, 0.6667, 0.4319], ["Ga", 0.3333, 1.0, 0.4319], ["Ga", 0.1667, 0.1667, 0.4319], ["Ga", 0.3333, 0.5, 0.4319], ["Ga", 0.5, 0.8333, 0.4319], ["Ga", 0.5, 0.3333, 0.4319], ["Ga", 0.6667, 0.6667, 0.4319], ["Ga", 0.8333, 1.0, 0.4319], ["Ga", 0.6667, 0.1667, 0.4319], ["Ga", 0.8333, 0.5, 0.4319], ["Ga", 0.0, 0.8333, 0.4319], ["Ga", 1.0, 0.3333, 0.4319], ["N", 0.0, 0.5, 0.4183], ["N", 0.1667, 0.8333, 0.4183], ["N", 0.0, 0.0, 0.4183], ["N", 0.1667, 0.3333, 0.4183], ["N", 0.3333, 0.6667, 0.4183], ["N", 0.3333, 0.1667, 0.4183], ["N", 0.5, 0.5, 0.4183], ["N", 0.6667, 0.8333, 0.4183], ["N", 0.5, 0.0, 0.4183], ["N", 0.6667, 0.3333, 0.4183], ["N", 0.8333, 0.6667, 0.4183], ["N", 0.8333, 0.1667, 0.4183], ["Ga", 0.0, 0.5, 0.3765], ["Ga", 0.1667, 0.8333, 0.3765], ["Ga", 0.0, 0.0, 0.3765], ["Ga", 0.1667, 0.3333, 0.3765], ["Ga", 0.3333, 0.6667, 0.3765], ["Ga", 0.3333, 0.1667, 0.3765], ["Ga", 0.5, 0.5, 0.3765], ["Ga", 0.6667, 0.8333, 0.3765], ["Ga", 0.5, 0.0, 0.3765], ["Ga", 0.6667, 0.3333, 0.3765], ["Ga", 0.8333, 0.6667, 0.3765], ["Ga", 0.8333, 0.1667, 0.3765], ["N", 0.1667, 0.6667, 0.3629], ["N", 0.3333, 1.0, 0.3629], ["N", 0.1667, 0.1667, 0.3629], ["N", 0.3333, 0.5, 0.3629], ["N", 0.5, 0.8333, 0.3629], ["N", 0.5, 0.3333, 0.3629], ["N", 0.6667, 0.6667, 0.3629], ["N", 0.8333, 1.0, 0.3629], ["N", 0.6667, 0.1667, 0.3629], ["N", 0.8333, 0.5, 0.3629], ["N", 0.0, 0.8333, 0.3629], ["N", 1.0, 0.3333, 0.3629], ["H", 0.3333, 1.0, 0.3412], ["H", 0.1667, 0.1667, 0.3412], ["H", 0.3333, 0.5, 0.3412], ["H", 0.5, 0.8333, 0.3412], ["H", 0.6667, 0.6667, 0.3412], ["H", 0.6667, 0.1667, 0.3412], ["H", 0.8333, 0.5, 0.3412], ["H", 0.0, 0.8333, 0.3412], ["H", 1.0, 0.3333, 0.3412], ["Ga", 0.0028, 0.5016, 1.0], ["Ga", 0.1659, 0.8255, 0.9972], ["Ga", 0.9969, 0.0034, 0.9997], ["Ga", 0.1715, 0.3351, 0.0019], ["Ga", 0.3309, 0.6594, 0.9994], ["Ga", 0.3311, 0.1606, 0.9963], ["Ga", 0.5005, 0.5009, 0.0018], ["Ga", 0.6626, 0.8264, 0.0003], ["Ga", 0.4944, 0.0021, 0.0012], ["Ga", 0.6705, 0.3369, 0.0001], ["Ga", 0.8274, 0.6617, 0.0019], ["Ga", 0.8281, 0.1615, 0.0018], ["N", 0.1689, 0.6645, 0.0138], ["N", 0.3249, 0.9935, 0.0137], ["N", 0.1678, 0.1651, 0.0132], ["N", 0.3354, 0.501, 0.0158], ["N", 0.497, 0.8328, 0.0121], ["N", 0.4991, 0.3312, 0.0123], ["N", 0.6646, 0.6659, 0.0157], ["N", 0.8272, 0.9938, 0.0143], ["N", 0.6641, 0.1671, 0.0138], ["N", 0.8381, 0.5004, 0.015], ["N", 0.9997, 0.8334, 0.0108], ["N", 0.9991, 0.3314, 0.0129], ["Ga", 0.1674, 0.6669, 0.0551], ["Ga", 0.3312, 0.9991, 0.0549], ["Ga", 0.1678, 0.1664, 0.0548], ["Ga", 0.3338, 0.5008, 0.0563], ["Ga", 0.4992, 0.8329, 0.0547], ["Ga", 0.4992, 0.3323, 0.0545], ["Ga", 0.6662, 0.6667, 0.0563], ["Ga", 0.8325, 0.9986, 0.0556], ["Ga", 0.6661, 0.167, 0.0554], ["Ga", 0.8342, 0.4998, 0.0558], ["Ga", 0.001, 0.8338, 0.0542], ["Ga", 0.0003, 0.3339, 0.0551], ["N", 0.0, 0.5, 0.069], ["N", 0.1667, 0.8333, 0.069], ["N", 0.0, 0.0, 0.069], ["N", 0.1667, 0.3333, 0.069], ["N", 0.3333, 0.6667, 0.069], ["N", 0.3333, 0.1667, 0.069], ["N", 0.5, 0.5, 0.069], ["N", 0.6667, 0.8333, 0.069], ["N", 0.5, 0.0, 0.069], ["N", 0.6667, 0.3333, 0.069], ["N", 0.8333, 0.6667, 0.069], ["N", 0.8333, 0.1667, 0.069], ["Ga", 0.0, 0.5, 0.1107], ["Ga", 0.1667, 0.8333, 0.1107], ["Ga", 0.0, 0.0, 0.1107], ["Ga", 0.1667, 0.3333, 0.1107], ["Ga", 0.3333, 0.6667, 0.1107], ["Ga", 0.3333, 0.1667, 0.1107], ["Ga", 0.5, 0.5, 0.1107], ["Ga", 0.6667, 0.8333, 0.1107], ["Ga", 0.5, 0.0, 0.1107], ["Ga", 0.6667, 0.3333, 0.1107], ["Ga", 0.8333, 0.6667, 0.1107], ["Ga", 0.8333, 0.1667, 0.1107], ["N", 0.1667, 0.6667, 0.1243], ["N", 0.3333, 1.0, 0.1243], ["N", 0.1667, 0.1667, 0.1243], ["N", 0.3333, 0.5, 0.1243], ["N", 0.5, 0.8333, 0.1243], ["N", 0.5, 0.3333, 0.1243], ["N", 0.6667, 0.6667, 0.1243], ["N", 0.8333, 1.0, 0.1243], ["N", 0.6667, 0.1667, 0.1243], ["N", 0.8333, 0.5, 0.1243], ["N", 0.0, 0.8333, 0.1243], ["N", 1.0, 0.3333, 0.1243], ["Ga", 0.1667, 0.6667, 0.166], ["Ga", 0.3333, 1.0, 0.166], ["Ga", 0.1667, 0.1667, 0.166], ["Ga", 0.3333, 0.5, 0.166], ["Ga", 0.5, 0.8333, 0.166], ["Ga", 0.5, 0.3333, 0.166], ["Ga", 0.6667, 0.6667, 0.166], ["Ga", 0.8333, 1.0, 0.166], ["Ga", 0.6667, 0.1667, 0.166], ["Ga", 0.8333, 0.5, 0.166], ["Ga", 0.0, 0.8333, 0.166], ["Ga", 1.0, 0.3333, 0.166], ["N", 0.0, 0.5, 0.1797], ["N", 0.1667, 0.8333, 0.1797], ["N", 0.0, 0.0, 0.1797], ["N", 0.1667, 0.3333, 0.1797], ["N", 0.3333, 0.6667, 0.1797], ["N", 0.3333, 0.1667, 0.1797], ["N", 0.5, 0.5, 0.1797], ["N", 0.6667, 0.8333, 0.1797], ["N", 0.5, 0.0, 0.1797], ["N", 0.6667, 0.3333, 0.1797], ["N", 0.8333, 0.6667, 0.1797], ["N", 0.8333, 0.1667, 0.1797], ["Ga", 0.0, 0.5, 0.2214], ["Ga", 0.1667, 0.8333, 0.2214], ["Ga", 0.0, 0.0, 0.2214], ["Ga", 0.1667, 0.3333, 0.2214], ["Ga", 0.3333, 0.6667, 0.2214], ["Ga", 0.3333, 0.1667, 0.2214], ["Ga", 0.5, 0.5, 0.2214], ["Ga", 0.6667, 0.8333, 0.2214], ["Ga", 0.5, 0.0, 0.2214], ["Ga", 0.6667, 0.3333, 0.2214], ["Ga", 0.8333, 0.6667, 0.2214], ["Ga", 0.8333, 0.1667, 0.2214], ["N", 0.1667, 0.6667, 0.235], ["N", 0.3333, 1.0, 0.235], ["N", 0.1667, 0.1667, 0.235], ["N", 0.3333, 0.5, 0.235], ["N", 0.5, 0.8333, 0.235], ["N", 0.5, 0.3333, 0.235], ["N", 0.6667, 0.6667, 0.235], ["N", 0.8333, 1.0, 0.235], ["N", 0.6667, 0.1667, 0.235], ["N", 0.8333, 0.5, 0.235], ["N", 0.0, 0.8333, 0.235], ["N", 1.0, 0.3333, 0.235], ["H", 0.3333, 1.0, 0.2568], ["H", 0.1667, 0.1667, 0.2568], ["H", 0.3333, 0.5, 0.2568], ["H", 0.5, 0.8333, 0.2568], ["H", 0.6667, 0.6667, 0.2568], ["H", 0.6667, 0.1667, 0.2568], ["H", 0.8333, 0.5, 0.2568], ["H", 0.0, 0.8333, 0.2568], ["H", 1.0, 0.3333, 0.2568], ["N", 0.9256, 0.1795, 0.8327], ["B", 0.6587, 0.2833, 0.7316], ["N", 0.1874, 0.2847, 0.6381], ["B", 0.5594, 0.0366, 0.87], ["O", 0.782, 0.7684, 0.8482], ["O", 0.7566, 0.8689, 0.6642], ["N", 0.7406, 0.026, 0.6304], ["B", 0.8959, 0.1812, 0.7036], ["B", 0.8613, 0.2087, 0.8088], ["B", 0.6722, 0.2823, 0.8663], ["O", 0.0877, 0.4128, 0.7644], ["La", 0.1828, 0.1961, 0.9257], ["O", 0.4073, 0.2656, 0.7748], ["B", 0.8194, 0.122, 0.7552], ["O", 0.9266, 0.0861, 0.697], ["B", 0.3937, 0.0595, 0.9474], ["B", 0.9798, 0.7913, 0.7625], ["La", 0.5234, 0.7282, 0.8581], ["La", 0.4684, 0.9594, 0.7458], ["N", 0.0232, 0.801, 0.8327], ["O", 0.3302, 0.6876, 0.834], ["B", 0.2963, 0.9359, 0.6505], ["N", 0.4597, 0.4843, 0.8775], ["O", 0.3043, 0.9452, 0.6805], ["B", 0.1907, 0.6455, 0.8356], ["B", 0.4097, 0.415, 0.8504], ["La", 0.9192, 0.501, 0.6804], ["O", 0.3824, 0.4569, 0.7038], ["La", 0.3117, 0.2145, 0.7244], ["O", 0.8198, 0.1423, 0.9625], ["B", 0.1136, 0.1505, 0.652], ["N", 0.6245, 0.2997, 0.6389], ["O", 0.3282, 0.7042, 0.8937], ["O", 0.6372, 0.4608, 0.778], ["B", 0.9048, 0.7743, 0.8505], ["O", 0.7176, 0.3691, 0.9618], ["La", 0.4781, 0.841, 0.9294], ["O", 0.3932, 0.0152, 0.9182], ["O", 0.4744, 0.0114, 0.962], ["O", 0.1091, 0.6334, 0.9156], ["O", 0.1671, 0.1243, 0.6764], ["La", 0.9745, 0.8891, 0.6844], ["B", 0.2227, 0.7905, 0.6889], ["B", 0.4464, 0.5266, 0.9052], ["La", 0.6962, 0.6054, 0.7328], ["O", 0.9721, 0.6942, 0.7832], ["B", 0.0622, 0.3038, 0.7477], ["B", 0.8281, 0.9855, 0.6453], ["N", 0.3273, 0.1303, 0.9569], ["B", 0.0686, 0.8207, 0.8023], ["N", 0.8525, 0.1357, 0.7833], ["O", 0.4219, 0.4922, 0.8272], ["O", 0.9642, 0.3372, 0.8766], ["O", 0.6514, 0.1557, 0.855], ["O", 0.7163, 0.0035, 0.7413], ["B", 0.4981, 0.4049, 0.7703], ["O", 0.0786, 0.737, 0.6857], ["O", 0.9454, 0.7298, 0.8759], ["O", 0.1837, 0.915, 0.6355], ["O", 0.8348, 0.6851, 0.637], ["O", 0.3279, 0.6243, 0.9595], ["B", 0.2358, 0.6223, 0.7189], ["B", 0.1055, 0.6501, 0.9454], ["B", 0.579, 0.658, 0.9474], ["O", 0.6383, 0.7873, 0.9609], ["La", 0.2552, 0.4817, 0.6651], ["O", 0.4568, 0.7901, 0.7783], ["O", 0.2793, 0.0101, 0.7506], ["O", 0.6549, 0.2185, 0.7566], ["O", 0.8093, 0.3001, 0.8098], ["O", 0.7448, 0.5948, 0.6814], ["O", 0.5251, 0.0099, 0.7962], ["O", 0.2633, 0.76, 0.7176], ["O", 0.1684, 0.778, 0.9583], ["O", 0.3661, 0.269, 0.8479], ["B", 0.1985, 0.9543, 0.7739], ["O", 0.5505, 0.2083, 0.7121], ["O", 0.1631, 0.2139, 0.876], ["B", 0.6753, 0.8619, 0.6888], ["O", 0.592, 0.9523, 0.8843], ["O", 0.2822, 0.1008, 0.8876], ["N", 0.5741, 0.5107, 0.6406], ["O", 0.6811, 0.3009, 0.895], ["O", 0.0291, 0.4868, 0.6398], ["B", 0.0507, 0.7341, 0.8571], ["La", 0.9036, 0.4559, 0.7751], ["B", 0.5851, 0.3936, 0.6424], ["O", 0.332, 0.6022, 0.7345], ["B", 0.7268, 0.8774, 0.7402], ["N", 0.4513, 0.4853, 0.7537], ["O", 0.3255, 0.4606, 0.9219], ["O", 0.6163, 0.8727, 0.8179], ["La", 0.7064, 0.5403, 0.887], ["N", 0.7089, 0.8109, 0.7135], ["O", 0.9422, 0.7579, 0.7356], ["B", 0.768, 0.5044, 0.9515], ["O", 0.0241, 0.5247, 0.9601], ["O", 0.6712, 0.3803, 0.8489], ["La", 0.5566, 0.2289, 0.8073], ["La", 0.6095, 0.1051, 0.6701], ["O", 0.2189, 0.881, 0.7958], ["O", 0.5782, 0.9021, 0.6879], ["B", 0.9496, 0.2576, 0.856], ["N", 0.053, 0.9226, 0.7792], ["B", 0.9133, 0.1108, 0.9493], ["B", 0.7197, 0.6072, 0.6536], ["La", 0.8614, 0.9499, 0.8073], ["O", 0.1291, 0.515, 0.7048], ["O", 0.8408, 0.2465, 0.6881], ["O", 0.2816, 0.7254, 0.6687], ["La", 0.8778, 0.3395, 0.9227], ["O", 0.9839, 0.05, 0.9619], ["O", 0.423, 0.0164, 0.8685], ["O", 0.7616, 0.6082, 0.9658], ["O", 0.404, 0.6913, 0.6336], ["O", 0.7676, 0.4185, 0.7265], ["B", 0.5318, 0.8899, 0.7989], ["N", 0.5684, 0.6498, 0.917], ["O", 0.1443, 0.2542, 0.7407], ["La", 0.3069, 0.5534, 0.7913], ["O", 0.7546, 0.8287, 0.7642], ["N", 0.4125, 0.925, 0.6367], ["O", 0.9516, 0.1615, 0.9227], ["B", 0.328, 0.4954, 0.9522], ["O", 0.9163, 0.2287, 0.7352], ["O", 0.2199, 0.3675, 0.9641], ["N", 0.1372, 0.6779, 0.8625], ["O", 0.1088, 0.5719, 0.8134], ["O", 0.825, 0.5315, 0.9252], ["B", 0.2656, 0.1932, 0.8684], ["B", 0.3665, 0.0451, 0.8913], ["B", 0.3858, 0.5101, 0.7304], ["O", 0.4832, 0.5316, 0.9627], ["B", 0.1936, 0.6723, 0.8909], ["B", 0.3765, 0.7865, 0.6471], ["N", 0.9771, 0.0284, 0.6394]]}, "definitions": "The barrier for holes is the channel's valence edge less the insulator's, and that for electrons is the insulator's conduction edge less the channel's. By our own rule, the glass's valence edge passes over one filled level for every 20 anions, which in oxides usually puts it 0.2 to 0.7 eV under the highest, and with nitrogen can put it further. Its conduction edge passes over up to as many empty levels that are spread over fewer than ten atoms.", "notes_on_the_results": {"known_limit": "Against 12 measured cases on GaN and SiC, ten of this method's conduction edges were within about 0.8 eV, as often high as low. MgO's was about 3 eV too low, and that of an oxide of Al and Ti 1.5 eV too high. So a change in the barrier for electrons between insulators was no better than predicting none. "}, "run_times": ["r²SCAN and HSE06 on the channel's crystal (4 atoms): 11 s on 16 vCPUs (Intel Xeon).", "melt, quench and vibrations of the glass with PET-MAD, 6 runs (118 atoms): 1,949 to 2,752 s each on 4 vCPUs (AMD EPYC).", "r²SCAN relaxation of the glass in the DFT code, 6 runs (118 atoms): 294 to 1,319 s each on 16 vCPUs (AMD EPYC, Intel Xeon).", "levels of the glass in the DFT code, once with HSE06 and twice with dielectric-dependent PBE0, 6 runs (118 atoms): 218 to 695 s each on 16 vCPUs (AMD EPYC, Intel Xeon).", "melt and quench of the insulator on the channel with PET-MAD, 10 runs (304 atoms): 1,348 to 1,981 s each on 16 vCPUs (AMD EPYC).", "r²SCAN relaxation of the stack in the DFT code, 10 runs (394 atoms): 494 to 1,292 s each on 16 vCPUs (AMD EPYC, Intel Xeon)."]}